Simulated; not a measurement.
{"formula": "Pb4V2O4(Se2O5)(SeO3)4", "space_group": "Fdd2", "property": "relaxed structure and ground state", "method": {"name": "revPBE+D3", "program": "dft", "in_general": "The crystal is relaxed with density functional theory in a plane-wave PAW code, using revPBE+D3, with spin. That is revPBE, a GGA functional, with the D3(BJ) correction for dispersion forces. DFT starts from a learned potential's guess (PET-MAD or PET-OMat) where that lies near the starting structure, and from the starting structure too where the guess goes far. A few collinear magnetic orders are tried wherever a moment survives, and the relaxation keeps the starting symmetry unless such an order lowers it. All this is at 0 K, for perfectly ordered crystals, without zero-point energy, spin–orbit coupling or a Hubbard U.", "caveats": ["Spin–orbit coupling, which is left out, may narrow this gap. In our tests on 186 insulators with lead, pooled over methods from PBE and r²SCAN to hybrids and G₀W₀, it took 0.3 eV off the gap in the median, and up to 1.4."]}, "caution": "Some of these results are doubtful; see the notes after them.", "structure": {"cell": {"a": 12.517, "b": 25.321, "c": 13.129}, "sites": [["Pb", "16b", 0.1039, 0.2136, 0], ["Pb", "16b", 0.1211, 0.1322, 0.7191], ["V", "16b", 0.107, 0.1327, 0.2541], ["Se", "16b", 0.0973, 0.0594, 0.9647], ["Se", "16b", 0.1056, 0.4497, 0.721], ["Se", "16b", 0.1168, 0.0318, 0.4993], ["O", "8a", 0, 0, 0.4367], ["O", "16b", 0.0181, 0.4259, 0.5345], ["O", "16b", 0.027, 0.4055, 0.7916], ["O", "16b", 0.0498, 0.2115, 0.5596], ["O", "16b", 0.0517, 0.0543, 0.8412], ["O", "16b", 0.0568, 0.0583, 0.6045], ["O", "16b", 0.0566, 0.1702, 0.1631], ["O", "16b", 0.0648, 0.2298, 0.7965], ["O", "16b", 0.0718, 0.1545, 0.3964], ["O", "16b", 0.0804, 0.3318, 0.453], ["O", "16b", 0.0855, 0.3687, 0.2056]], "relaxed_in": "revPBE+D3", "starting_structure": "a measured one from the Crystallography Open Database", "before_relaxation": {"space_group": "Fdd2", "cell": {"a": 12.215, "b": 25.029, "c": 13.015}, "sites": [["Pb", "16b", 0.1076, 0.2117, 0], ["Pb", "16b", 0.1216, 0.1295, 0.722], ["V", "16b", 0.1074, 0.1321, 0.2568], ["Se", "16b", 0.0979, 0.0598, 0.9608], ["Se", "16b", 0.1096, 0.4501, 0.7256], ["Se", "16b", 0.118, 0.0287, 0.5089], ["O", "8a", 0, 0, 0.4459], ["O", "16b", 0.0154, 0.427, 0.5333], ["O", "16b", 0.0303, 0.4059, 0.7921], ["O", "16b", 0.0435, 0.2107, 0.5601], ["O", "16b", 0.0477, 0.0562, 0.8403], ["O", "16b", 0.0582, 0.0557, 0.6135], ["O", "16b", 0.0593, 0.1678, 0.1602], ["O", "16b", 0.0693, 0.2258, 0.8046], ["O", "16b", 0.0697, 0.1571, 0.3961], ["O", "16b", 0.0772, 0.3317, 0.4604], ["O", "16b", 0.0874, 0.3697, 0.2046]]}}, "values": {"volume_Å3_per_atom": 15.76, "density_g_per_cm3": 5.56, "formation_energy_eV_per_atom": -1.205, "band_gap_eV": 2.33, "least_direct_gap_eV": 2.33, "magnetic_order": "none"}, "measured": ["Measured at an unlisted temperature: a = 12.215 Å, b = 25.029 Å and c = 13.015 Å (Yeon et al., Inorganic Chemistry, 2011; COD 4327891). The relaxed volume is 4.6% larger. In the measured cell, the relaxed fractional coordinates put every atom within 0.14 Å of its measured place."], "notes_on_the_results": {"notes": ["Relaxed Pb₄V₂O₄(Se₂O₅)(SeO₃)₄: space group Fdd2, 66 atoms in the primitive cell, 15.76 Å³ per atom, 5.56 g/cm³", "Neighbours: Pb1 has 7 O at 2.48 to 2.85 Å [2 more O at 3.23 to 3.26 Å]. Pb2 has 7 O at 2.53 to 3.04 Å [1 more O at 3.17 Å]. V has 5 O (2 at 1.65, 1 at 1.95 and 2 at 2.00 Å, the nearest two 110° apart). Se1, Se2 and Se3 have 3 O at 1.69 to 1.86 Å [SeO₃ trigonal pyramid]. O1 has 2 Se at 1.86 Å (128° apart). O2 has 1 Se at 1.75 Å and 1 V at 1.95 Å (Se–O–V 132°). O3 and O9 have 1 Se at 1.76 Å, 1 V at 2.00 Å (Se–O–V 126 to 130°) and 1 Pb at 2.72 to 2.84 Å. O4 and O8 have 1 Se at 1.69 Å and 2 Pb at 2.75 to 3.04 Å. O5 has 1 Se at 1.72 Å and 3 Pb (1 at 2.69, 1 at 2.79 and 1 at 2.85 Å). O6 has 1 Se at 1.71 Å and 1 Pb at 2.53 Å (Se–O–Pb 129°). O7 and O10 have 1 V at 1.65 Å and 1 Pb at 2.48 to 2.65 Å (V–O–Pb 131 to 142°). O11 has 1 Se at 1.73 Å and 2 Pb at 2.59 Å. The shortest Pb–V distance is 3.91 Å.", "DFT ends in this structure both from the starting structure and from a learned potential's guess.", "Formation energy: −1.205 eV per atom, from fcc Pb (space group Fm-3m), bcc V (space group Im-3m), trigonal Se (space group P3_121) and O₂ molecules.", "D3's coefficients for Pb aren't steady in this crystal. As its lengths go from 85% to 102%, their change moves D3's energy by 20 meV per atom, by the program s-dftd3. In our tests of HSE06+D3, crystals in which it moved by over 8 meV per atom typically came out 2% larger in volume than in r²SCAN+rVV10, and others 3% smaller. So this cell and its energy may be false.", "Magnetism: no moments survive from a start with parallel spins.", "Band gap (revPBE+D3): 2.33 eV, direct, at a point near k = (0.27, 0, 0). The valence bands are as high at Γ, to within 0.01 eV. The conduction bands are as low at a point near k = (0.53, 0, 0), to within 0.01 eV. Spin–orbit coupling, which is left out, may narrow this gap. In our tests on 186 insulators with lead, pooled over methods from PBE and r²SCAN to hybrids and G₀W₀, it took 0.3 eV off the gap in the median, and up to 1.4. Here k is in the reciprocal axes of the conventional cell."], "on_the_method": {"caveats": ["D3's coefficients for Pb aren't steady in this crystal. As its lengths go from 85% to 102%, their change moves D3's energy by 20 meV per atom, by the program s-dftd3. In our tests of HSE06+D3, crystals in which it moved by over 8 meV per atom typically came out 2% larger in volume than in r²SCAN+rVV10, and others 3% smaller. So this cell and its energy may be false.", "D3's coefficients change steeply with this crystal's size, which may have given it a false cell, energy, modulus or magnetic order."]}}, "run_times": {"this_calculation": ["The learned potential PET-OMat, first guess at the structure, which DFT may not use (66 atoms): 19 s on 4 vCPUs (Intel Xeon).", "revPBE+D3 single point, 2 runs (66 atoms, 9 k-points, spin-polarised): 25 to 27 s each on 16 vCPUs (AMD EPYC).", "revPBE+D3 relaxation, 4 runs (66 atoms): from 42 s (9 k-points, 11 steps) to 58 s (9 k-points, 5 steps) on 16 vCPUs, summing to 3.4 min.", "revPBE+D3 single point with band energies, 2 runs (66 atoms, 9 k-points): 26 s (bands at 12 k-points) and 92 s (bands at 42 k-points) on 16 vCPUs.", "s-dftd3, D3 dispersion energies at several volumes (66 atoms): 1 s on 4 vCPUs (AMD EPYC).", "Together these used 1.7 vCPU-hours."]}}